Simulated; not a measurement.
{"formula": "Sr3B6O11(OH)2", "space_group": "P-1", "property": "effective masses", "method": {"name": "r²SCAN without spin–orbit coupling or phonons, as the bare bands' conductivity masses, averaged over each edge's carriers at 300 K", "program": "The DFT code and BoltzTraP2 26.3.1", "known_error": "We have no test on bands as narrow as its holes', whose masses depend strongly on the functional, and whose real carriers often hop as small polarons, while in our tests the electrons' masses of 12 semiconductors were 8% off HSE06's."}, "notes": ["A carrier's mass is the harmonic mean over directions.", "The distance to the next band is the least at one k-point, among the states within 0.1 eV of the edge.", "Values are capped at 50 mₑ. A heavier mass is only rough, and the interpolation's noise can make it far too light.", "The remaining notes are on the crystal's structure and ground state.", "The gap in r²SCAN is typically 20 to 30% too narrow, by our tests."], "values": {"electron_mass_mₑ": 0.63, "electron_masses_by_direction_mₑ": {"at 14° from the normal to the ac plane": 0.59, "at 30° from the normal to the bc plane": 0.61, "at 10° from [10−1]": 0.7}, "electron_density_of_states_mass_mₑ": 0.62, "effective_density_of_conduction_states_at_300_K_per_cm3": 1.2e+19, "conduction_bottom_at": "Γ", "distance_to_the_next_conduction_band_eV": 0.52, "hole_mass_mₑ": 9.5, "hole_masses_by_direction_mₑ": {"at 4° from a": 5.0, "at 7° from the normal to the ac plane": 10, "at 6° from the normal to the ab plane": "over 50"}, "hole_density_of_states_mass_mₑ": 12, "effective_density_of_valence_states_at_300_K_per_cm3": 1e+21, "valence_top_at": "Γ", "distance_to_the_next_valence_band_eV": 0.0}, "structure": {"cell": {"a": 6.623, "b": 6.671, "c": 11.392, "alpha": 91.07, "beta": 94.46, "gamma": 93.24}, "sites": [["Sr", "2i", 0.0679, 0.3781, 0.2648], ["Sr", "2i", 0.3214, 0.2367, 0.9724], ["Sr", "2i", 0.3753, 0.7267, 0.4784], ["H", "2i", 0.2536, 0.6574, 0.9048], ["H", "2i", 0.486, 0.3577, 0.7454], ["B", "2i", 0.0531, 0.8541, 0.2766], ["B", "2i", 0.1158, 0.7795, 0.0652], ["B", "2i", 0.1767, 0.2361, 0.5596], ["B", "2i", 0.2646, 0.966, 0.7021], ["B", "2i", 0.3813, 0.979, 0.2016], ["B", "2i", 0.4595, 0.6613, 0.7719], ["O", "2i", 0.0121, 0.2752, 0.6253], ["O", "2i", 0.0114, 0.7287, 0.1639], ["O", "2i", 0.0346, 0.7247, 0.9575], ["O", "2i", 0.0584, 0.97, 0.7313], ["O", "2i", 0.2418, 0.3621, 0.4785], ["O", "2i", 0.2693, 0.8974, 0.2954], ["O", "2i", 0.2835, 0.0628, 0.5835], ["O", "2i", 0.3004, 0.8913, 0.0827], ["O", "2i", 0.3096, 0.7514, 0.6915], ["O", "2i", 0.3673, 0.1988, 0.1952], ["O", "2i", 0.3726, 0.5858, 0.8818], ["O", "2i", 0.4075, 0.0739, 0.7874], ["O", "2i", 0.4597, 0.5171, 0.2851]], "relaxed_in": "r²SCAN", "starting_structure": "a measured one from the Crystallography Open Database"}, "ground_state": {"method": "r²SCAN", "program": "dft", "energy_above_hull_meV_per_atom": 0, "magnetic_order": "none"}, "notes_on_the_results": {"notes": ["Holes, whose edge lies at Γ: 4.98 mₑ at 4° from a, 10.0 at 7° from the normal to the ac plane and 61 at 6° from the normal to the ab plane, with a harmonic mean of 9.46. Their density-of-states mass, with all bands and valleys, is 11.7 mₑ. At the edge's own wavevector, the next band lies 0.03 eV lower. Among the states within 0.1 eV of the edge, that vertical distance falls to zero."]}, "run_times": {"this_property": ["r²SCAN single point with band energies, 5 runs (48 atoms, 18 k-points): from 22 s (bands at 55 k-points) to 75 s (bands at 265 k-points) on 16 vCPUs (AMD EPYC), summing to 4.8 min.", "BoltzTraP2, band interpolation and Boltzmann transport (48 atoms, 8 bands, 580 irreducible k-points): 6 s on 4 vCPUs (AMD EPYC).", "Together these used 77 vCPU-minutes."]}}